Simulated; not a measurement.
{"material": "I4/mmm Pt₂Si(100) on Pm-3m Ti₃AlC(100)", "family": "joints between two conductors", "design": {"substrate": "Ti3AlC", "film": "Pt2Si", "fit": 1}, "method": "One abrupt interface between two stoichiometric slabs in vacuum, at 0 K, with the film strained to the substrate. Indices are on the axes of each space group's standard setting. Each crystal was relaxed beforehand in r²SCAN+rVV10 in VASP. The learned potential PET-MAD ranked its faces and endings, and with D3 chose the arrangement, and but for magnetic metals and some other magnets set the film's thinning and inner displacements and each slab's far face, which DFT holds as they are. r²SCAN+rVV10 in our DFT code (PAW, 480 eV, dipole correction) relaxed up to 6 Å on each side of the interface, and the same atoms of each slab alone, for up to three pairs of endings. The values are those of the pair with the highest work of separation less the cost of its two cuts, which is the potential's less what the bare slabs gain in DFT.", "check_against_measurements": {"summary": "The works were compared with published values for 30 pairs. The 6 pairs of solid elements, whose values rest on estimated surface energies, were 0.27 J/m² off (root mean square), but the 24 of a metal on a carbide, nitride or boride, mostly measured as liquid drops and then raised by 28% (the median by which the solid metals' calculated surface energies exceed their liquids' measured surface tensions), were 1.3 J/m² too high on average, and their differences hardly beat predicting none (1.15 against 1.26 J/m²). The work functions of 41 faces, nearly all of elements, were 0.31 eV off, and 0.11 eV too low on average. Works between other compounds, and the distance, are unchecked. About a fifth of the library was added after this comparison: most of its magnets, ordered alloys and semimetals, every crystal of over 24 atoms, and those with Pr, Nd or a noble gas.", "properties": {"work of separation": {"bar": "missed, with an error in a change of 1.18 J/m², against a bar of 0.45 and 1.44 for predicting no change", "least_change_taken_as_resolved": "1.45 J/m²"}, "contact potential": {"bar": "missed, with an error in a change of 0.41 eV, against a bar of 0.30 and 0.82 for predicting no change", "least_change_taken_as_resolved": "0.45 eV"}}}, "warnings": ["Nothing tests how far the two crystals would react in time, or whether this interface could be grown. Other faces, endings or oxygen contents can give very different values."], "substrate": {"formula": "Ti3AlC", "space_group": "Pm-3m", "lattice_lengths_A": [4.163, 4.163, 4.163], "face": "(100)", "cells_in_the_ending": 1, "outer_planes_before_relaxing": "TiAl, Ti₂C at 2.1 Å", "on_the_relaxed_bare_face": "each element's outermost atom lies at a depth of 0.0 Å for Ti, 0.1 Å for Al and 2.0 Å for C", "bare_work_function_eV": 3.78}, "film": {"formula": "Pt2Si", "space_group": "I4/mmm", "lattice_lengths_A": [3.938, 3.938, 5.954], "face": "(100)", "cells_in_the_ending": 1, "outer_planes_before_relaxing": "Pt₂Si, Pt₂Si at 2.0 Å", "on_the_relaxed_bare_face": "each element's outermost atom lies at a depth of 0.0 Å for Si and 0.1 Å for Pt", "note": "The lattice lengths are the unstrained crystal's, and the bare levels the strained film's.", "bare_work_function_eV": 5.34}, "fit": "3 cells of Pt₂Si(100) on 4 of Ti₃AlC(100), with [001] along [011], in 69.3 Å² and 114 atoms; the film is strained by −0.3% and −1.1% in the plane and +1.1% along its normal", "values": {"work_of_separation_J_per_m2": 3.4, "shortest_distance_across_A": 2.44, "contact_potential_eV": 1.56}, "standard_errors": {"work_of_separation_J_per_m2": 0.02, "contact_potential_eV": 0.32, "shortest_distance_across_A": 0.16}, "definitions": {"work_of_separation_J_per_m2": "The energy to part the interface into two relaxed slabs, with the film still strained.", "shortest_distance_across_A": "The shortest distance between an atom of the substrate and one of the film.", "contact_potential_eV": "The film's work function less the substrate's, on the bare faces that join.", "standard_errors": "Rough allowances for tied endings, a field in a slab, charge in r²SCAN's bands or a semimetal's gap on the k-mesh. They aren't statistical, and leave out the method's own error."}, "search": ["the learned potential PET-MAD, with D3's dispersion, relaxed 32 placings of 2 pairs of endings, and has a work of separation of 3.69 J/m² for this one", "Ti₃AlC ends, before relaxing and in one cell of its face, in TiAl, Ti₂C at 2.1 Å", "Pt₂Si ends, before relaxing and in one cell of its face, in Pt₂Si, Pt₂Si at 2.0 Å"], "other_endings": ["in the same DFT with Ti₃AlC ending in Ti₂C, TiAl at 2.1 Å, which ranks 0.03 J/m² behind: contact potential +0.93 eV and work of separation 3.35 J/m², with a bare work function of 4.42 eV for Ti₃AlC and Pt–C nearest across (its joined cell's furthest atom, of Pt, moved 1.18 Å)", "another pair of endings ties with the first, in this ranking or in the potential's alone, so its values could have come first"], "bonding": "shortest distance across 2.44 Å (Si–Ti, the film's atom first); contacts within 1.17 times their covalent radii and 0.7 Å of both atoms' shortest: Si–Ti 4.3 per nm² at 2.44–2.88 Å, Si–Al 2.9 per nm² at 2.52–2.53 Å, Pt–Al 14.4 per nm² at 2.62–2.84 Å, Pt–Ti 14.4 per nm² at 2.63–3.03 Å", "structure": {"cell_A": [[4.163, 4.163, 0.0], [-8.326, 8.326, 0.0], [0.0, 0.0, 35.84]], "symbols": "Ti Ti C Ti Al Ti Ti C Ti Al Ti Ti C Ti Al Ti Ti C Ti Al Ti Ti C Ti Al Ti Ti C Ti Al Ti Ti C Ti Al Ti Ti C Ti Al Ti Ti C Ti Al Ti Ti C Ti Al Ti Ti C Ti Al Ti Ti C Ti Al Pt Pt Si Pt Pt Si Pt Pt Si Pt Pt Si Pt Pt Si Pt Pt Si Pt Pt Si Pt Pt Si Pt Pt Si Pt Pt Si Pt Pt Si Pt Pt Si Pt Pt Si Pt Pt Si Pt Pt Si Pt Pt Si Pt Pt Si Pt Pt Si", "substrate_atoms": 60, "positions_from_the_learned_potential_A": [[-4.16, 6.24, 6.98], [-2.08, 4.16, 6.98], [-2.08, 6.24, 6.7], [-2.08, 6.24, 8.91], [-0.0, 8.33, 8.88], [-4.17, 6.24, 10.98], [-2.08, 4.16, 10.98], [-2.08, 6.24, 10.97], [-2.13, 6.29, 13.05], [-4.19, 4.19, 13.04], [-4.17, 6.27, 15.15], [-2.07, 4.17, 15.0], [-2.09, 6.26, 15.17], [-1.84, 6.0, 17.23], [-4.17, 4.17, 16.96], [-4.16, 10.41, 6.98], [-2.08, 8.32, 6.98], [-2.08, 10.41, 6.7], [-2.08, 10.41, 8.91], [-4.16, 8.33, 8.88], [-4.17, 10.4, 10.98], [-2.08, 8.32, 10.98], [-2.08, 10.41, 10.97], [-6.24, 6.25, 13.03], [-4.16, 8.33, 13.06], [-4.16, 10.38, 15.16], [-2.1, 8.33, 15.14], [-2.09, 10.41, 15.09], [-6.24, 6.24, 17.12], [-4.16, 8.32, 17.49], [-0.0, 2.08, 6.98], [-6.25, 8.32, 6.98], [-6.24, 10.41, 6.7], [2.08, 2.08, 8.91], [4.16, 4.16, 8.88], [-0.0, 2.08, 10.98], [-6.24, 8.32, 10.98], [2.08, 2.08, 10.97], [-6.2, 10.36, 13.06], [-8.3, 8.31, 13.04], [0.01, 2.09, 15.01], [-6.22, 8.32, 15.16], [-6.24, 10.4, 15.18], [1.83, 2.34, 17.24], [-8.32, 8.32, 16.96], [-0.0, 6.24, 6.98], [2.08, 4.16, 6.98], [2.08, 6.24, 6.7], [2.08, 6.24, 8.91], [-0.0, 4.16, 8.88], [-0.0, 6.24, 10.98], [2.08, 4.16, 10.98], [2.08, 6.24, 10.97], [2.08, 6.24, 13.0], [-0.0, 4.16, 13.01], [-0.01, 6.24, 15.0], [2.08, 4.16, 15.0], [2.08, 6.24, 15.04], [-2.1, 2.12, 17.06], [-0.01, 4.17, 16.99], [-2.37, 4.55, 29.06], [-0.39, 6.54, 29.06], [-2.77, 6.93, 29.14], [-1.72, 7.98, 27.1], [-3.81, 5.89, 27.1], [-3.46, 3.46, 27.22], [-2.43, 4.49, 25.14], [-0.33, 6.59, 25.14], [-2.77, 6.93, 25.15], [-1.73, 7.95, 23.17], [-3.79, 5.89, 23.17], [-3.48, 3.48, 23.14], [-2.45, 4.53, 21.15], [-0.37, 6.61, 21.15], [-2.76, 6.93, 21.02], [-1.83, 8.04, 18.93], [-3.87, 6.03, 18.92], [-3.43, 3.43, 19.24], [-5.15, 7.33, 29.06], [-3.16, 9.31, 29.06], [-5.54, 9.71, 29.14], [-4.5, 10.76, 27.1], [-6.59, 8.66, 27.1], [-6.24, 6.24, 27.22], [-5.21, 7.27, 25.14], [-3.11, 9.37, 25.14], [-5.54, 9.71, 25.15], [-4.53, 10.74, 23.17], [-6.58, 8.69, 23.17], [-6.24, 6.24, 23.19], [-5.15, 7.33, 21.28], [-3.16, 9.31, 21.28], [-5.55, 9.72, 21.01], [-4.45, 10.63, 18.91], [-6.48, 8.62, 18.91], [-6.24, 6.25, 19.59], [0.4, 1.78, 29.06], [2.39, 3.76, 29.06], [0.01, 4.16, 29.14], [1.05, 5.2, 27.1], [-1.04, 3.11, 27.1], [-0.69, 0.69, 27.22], [0.34, 1.72, 25.14], [2.44, 3.82, 25.14], [0.01, 4.16, 25.15], [1.05, 5.2, 23.16], [-1.04, 3.11, 23.16], [-0.67, 0.67, 23.14], [0.39, 1.71, 21.16], [2.46, 3.78, 21.16], [0.01, 4.16, 21.23], [1.0, 5.14, 19.18], [-0.98, 3.17, 19.18], [-0.72, 0.73, 19.25]], "relaxed_positions_A": [[-4.16, 6.24, 6.98], [-2.08, 4.16, 6.98], [-2.08, 6.24, 6.7], [-2.08, 6.24, 8.91], [-0.0, 8.33, 8.88], [-4.17, 6.24, 10.98], [-2.08, 4.16, 10.98], [-2.08, 6.24, 10.97], [-2.12, 6.28, 13.07], [-4.18, 4.18, 13.04], [-4.16, 6.27, 15.16], [-2.08, 4.18, 15.03], [-2.09, 6.25, 15.19], [-1.85, 6.01, 17.26], [-4.17, 4.17, 16.98], [-4.16, 10.41, 6.98], [-2.08, 8.32, 6.98], [-2.08, 10.41, 6.7], [-2.08, 10.41, 8.91], [-4.16, 8.33, 8.88], [-4.17, 10.4, 10.98], [-2.08, 8.32, 10.98], [-2.08, 10.41, 10.97], [-6.25, 6.24, 13.05], [-4.16, 8.32, 13.05], [-4.17, 10.38, 15.17], [-2.1, 8.32, 15.16], [-2.08, 10.41, 15.11], [-6.24, 6.24, 17.14], [-4.16, 8.32, 17.46], [-0.0, 2.08, 6.98], [-6.25, 8.32, 6.98], [-6.24, 10.41, 6.7], [2.08, 2.08, 8.91], [4.16, 4.16, 8.88], [-0.0, 2.08, 10.98], [-6.24, 8.32, 10.98], [2.08, 2.08, 10.97], [-6.21, 10.37, 13.07], [-8.31, 8.31, 13.04], [0.01, 2.09, 15.03], [-6.23, 8.33, 15.16], [-6.24, 10.4, 15.19], [1.84, 2.31, 17.27], [-8.32, 8.31, 16.98], [-0.0, 6.24, 6.98], [2.08, 4.16, 6.98], [2.08, 6.24, 6.7], [2.08, 6.24, 8.91], [-0.0, 4.16, 8.88], [-0.0, 6.24, 10.98], [2.08, 4.16, 10.98], [2.08, 6.24, 10.97], [2.08, 6.24, 13.01], [-0.0, 4.16, 13.01], [-0.02, 6.23, 15.03], [2.07, 4.15, 15.03], [2.08, 6.24, 15.05], [-2.09, 2.09, 17.1], [-0.0, 4.16, 16.98], [-2.37, 4.55, 29.1], [-0.39, 6.54, 29.1], [-2.77, 6.94, 29.18], [-1.72, 7.98, 27.13], [-3.82, 5.89, 27.14], [-3.46, 3.47, 27.25], [-2.43, 4.5, 25.18], [-0.33, 6.59, 25.18], [-2.77, 6.93, 25.19], [-1.73, 7.95, 23.19], [-3.79, 5.9, 23.19], [-3.48, 3.48, 23.17], [-2.45, 4.54, 21.17], [-0.38, 6.61, 21.17], [-2.78, 6.94, 21.07], [-1.79, 8.02, 18.99], [-3.86, 5.99, 18.97], [-3.4, 3.4, 19.25], [-5.15, 7.33, 29.1], [-3.16, 9.31, 29.1], [-5.54, 9.71, 29.18], [-4.5, 10.76, 27.13], [-6.59, 8.66, 27.14], [-6.24, 6.24, 27.25], [-5.21, 7.27, 25.18], [-3.11, 9.37, 25.18], [-5.55, 9.71, 25.19], [-4.53, 10.74, 23.19], [-6.58, 8.69, 23.19], [-6.24, 6.24, 23.23], [-5.16, 7.32, 21.3], [-3.16, 9.32, 21.3], [-5.54, 9.7, 21.07], [-4.46, 10.66, 18.98], [-6.53, 8.62, 18.99], [-6.24, 6.24, 19.59], [0.4, 1.78, 29.1], [2.39, 3.76, 29.1], [0.01, 4.16, 29.18], [1.05, 5.21, 27.13], [-1.04, 3.11, 27.14], [-0.69, 0.69, 27.25], [0.34, 1.72, 25.18], [2.44, 3.82, 25.18], [0.01, 4.16, 25.19], [1.05, 5.21, 23.18], [-1.05, 3.11, 23.18], [-0.68, 0.68, 23.17], [0.39, 1.7, 21.18], [2.46, 3.77, 21.18], [0.0, 4.16, 21.27], [0.98, 5.12, 19.21], [-0.96, 3.18, 19.21], [-0.75, 0.75, 19.27]], "largest_force_eV_per_A": 0.024}, "run_times": ["structure search with the learned potential PET-MAD and D3 (114 atoms): 189 s on 16 vCPUs (Intel Xeon).", "r²SCAN+rVV10 relaxation of a slab in our DFT code, 5 runs (54 to 114 atoms): 65 to 280 s each on 16 vCPUs (AMD EPYC, Intel Xeon).", "r²SCAN+rVV10 single point of a slab in our DFT code, 5 runs (54 to 114 atoms): 66 to 323 s each on 16 vCPUs (AMD EPYC, Intel Xeon)."]}